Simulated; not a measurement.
{"formula": "Ag2BeGeS4", "space_group": "I-4", "property": "self-trapping of a carrier as a small polaron", "of": {"carrier": "electron"}, "method": {"name": "r²SCAN supercell at one k-point, searched from several distortions in PBEsol, with the carrier's self-interaction avoided by taking its energy from an orbital of the distorted, neutral cell and its forces from a run with a twentieth of it, and corrected for the cell's size", "program": "VASP 6.6.1, with our DFT code for the permittivities, and pydefect 0.10.1 for the correction", "known_error": "In 34 cases in oxides and halides, of which only three were free holes, it agreed with measurement on whether a carrier traps itself."}, "notes": ["The supercell has 48 atoms, and its images lie 10.2 Å apart. In that cell, at one mean-value k-point, away from Γ, VASP relaxed one starting distortion with PBEsol, and then with r²SCAN the lowest that stayed localised. In r²SCAN, at that k-point, the undistorted cell's lowest empty orbital is 55% on S, 33% on Ge and 8% on Ag, counting only what lies within spheres about the atoms, which would miss much of it if it is s-like. The electron's level is the energy of the lowest empty orbital of the distorted, neutral cell.", "A starting distortion around a single atom was calculated for Ge, and for no other element.", "The remaining notes are on the crystal's structure and ground state.", "r²SCAN puts Cu's and Ag's filled d levels too high, so such a compound's gap is typically 0.6 to 1.1 eV too narrow, and can close."], "structure": {"cell": {"a": 5.67, "c": 9.837}, "sites": [["Ag", "2a", 0, 0, 0], ["Ag", "2c", 0, 0.5, 0.25], ["Be", "2b", 0, 0, 0.5], ["Ge", "2d", 0, 0.5, 0.75], ["S", "8g", 0.194, 0.2426, 0.6193]], "relaxed_in": "r²SCAN", "starting_structure": "a calculated one, made by putting other elements into a structure from the Materials Project or the Crystallography Open Database and relaxing it with the learned potential PET-OMat"}, "values": {"trapping_energy_eV": 0.0}, "ground_state": {"method": "r²SCAN", "program": "our DFT code", "energy_above_hull_meV_per_atom": 0, "magnetic_order": "none"}, "notes_on_the_results": {"notes": ["A localised electron is only metastable, and costs 0.02 eV more than a free one at the conduction-band bottom. So the trapping energy is given as 0, though that cost is within this method's error. Its level lies 0.65 eV below that edge, and the distortion costs 0.67 eV.", "26% of its orbital is on one Ge, with 52% in all on four S nearby. The Ge's 4 bonds to S, of 2.24 Å, lengthen by 0.15 Å.", "These energies already include pydefect's correction for the cell's small size, mostly for the ions' polarisation beyond it. It lowers the electron's energy by 0.09 eV and deepens its level by 0.17 eV, but those parts depend on the supercell, and only the totals belong to the crystal. The correction uses a high-frequency permittivity of 6.2 to 6.6 by axis, and a static permittivity of 8.9 to 9.1 by axis."]}, "run_times": {"this_property": ["Our DFT code, r²SCAN single point (8 atoms, 4×4×4 k-mesh): 5 s on 4 vCPUs (AMD EPYC).", "Our DFT code, r²SCAN DFPT Γ-point phonons, permittivity and Born charges with their ground state (8 atoms, 5×5×5 k-mesh, further k-points of its own for the field's response): 27 s on 16 vCPUs (AMD EPYC).", "pydefect, finite-size charge corrections, 2 runs: 2 s each on 4 vCPUs (AMD EPYC)."]}}